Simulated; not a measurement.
{"material": "amorphous SiO₂/largely crystalline HfO₂ with an oxide layer of 75% Tc and 25% Be", "family": "dipole layers between amorphous silica and largely crystalline hafnia", "design": {"dopant": "Be", "codopant": "Tc", "share": 75}, "added_cations_1e14_per_cm2": {"Be": 1.81, "Tc": 5.44}, "method": "Learned potentials made this structure. NEP89 quenched the two films, and PET-MAD relaxed them, and then, with every mass set to 25 u, melted the middle of the stack at 5000 K, held it at 3200 K for 4.5 ps, cooled it to 1400 K in 9 ps and then to 100 K, and relaxed it. r²SCAN at 500 eV (PAW, Γ point, dipole correction) then relaxed it for up to 12 steps, towards 0.12 eV/Å. Atoms tagged 0 stayed where the potentials put them, and those tagged 2 moved as one body. The undoped stacks' and crystalline oxides' values were calculated beforehand in the DFT code, with the same PAW files. A threshold shift is the vacuum step of a blank, which is the same stack with a layer of HfO₂, less this stack's. In trials with Tc alone, no chain of bonds joined the silica to the hafnia in 8 of 11 cells. The shift of such a cell is that of two separate faces with the oxide between them, and not of a bonded gate stack.", "check_against_measurements": "This method missed its check: for six elements, differences between mean shifts were 0.32 V off, where 0.25 was allowed and predicting no change gives 0.44. That supports a large change's direction, and not its size. The other quantities are unchecked. No measured shift was compared for Be. No measured shift was compared for Tc.", "limits": "There is no silicon channel, gate metal or fixed charge, and the layer was put at the interface by hand. The potentials have no explicit long-range electrostatics. PET-MAD's energies favour large dipoles more than r²SCAN's do, so it probably exaggerates differences between layers. The slab's free faces can set its gap. The melt's height is fixed by an assumed volume for each oxide, which the added thickness mostly repeats.", "note": "This is one small glass. Its step scatters from glass to glass by 0.6 to 1.2 V, depending on the layer, so only the mean of many is a prediction. A state's shares are as the DFT code divides it among the atoms, and another division would give other shares.", "zero_of_the_shifts": "The blank only adds HfO₂ to HfO₂, which should shift nothing, yet its vacuum step lies 0.26 ± 0.05 V from that of the stack with no layer, for an unknown cause. So the zero of these shifts is unsure by about that much, and those from the blank were mostly more negative than the measured ones.", "left_out_of_the_mean_because": "the gap was under 0.2 eV", "r2SCAN": {"vacuum_step_hafnia_less_silica_eV": -0.727, "slab_gap_eV": 0.128, "highest_filled_state_shares": {"O": 0.41, "Si": 0.01, "Hf": 0.03, "Tc": 0.55, "Be": 0.0}, "lowest_empty_state_shares": {"O": 0.45, "Si": 0.02, "Hf": 0.01, "Tc": 0.53, "Be": 0.0}, "threshold_shift_V": -0.793, "largest_force_left_eV_per_angstrom": 1.505, "dopants": {"Be": {"effective_coordination_number": 3.31, "oxygen_bond_angstrom": 1.597, "share_of_its_oxygens_on_Si": 0.17, "share_of_its_oxygens_on_Hf": 0.67}, "Tc": {"effective_coordination_number": 4.13, "oxygen_bond_angstrom": 1.754, "share_of_its_oxygens_on_Si": 0.15, "share_of_its_oxygens_on_Hf": 0.38}}, "Si_O_Si_bridges": 43, "oxygens_on_one_Si": 10, "O_O_bonds": 1}, "structure_from_the_learned_potentials": {"cell_angstrom": [10.5, 10.5, 31.0], "elements": "O Si O Si O O O Si O O Si Si O O Si Si O Si O Si O O O O O O Si O O Si Si O Si O O O O O O O O O Si O Si Si Si Si O O O O O O O O Si Si O O O O Si Si O O Si O O O O Si O O Hf O Hf O O O O O O O Hf Hf O Hf O O O O O O O O O O O Hf O Hf O O O Hf Hf O Hf O Hf O O O O Hf O O O O O Hf Hf Hf O Hf O Hf O O O O O Hf Hf O Hf Hf Hf O Hf O Hf O Tc O Tc O Be O Tc O O O Be O O O O O Tc O O Tc O O O O O O O O O Tc O", "tags": "1001101011100111000101100011100111001000000110010111100010001011001111101211211111111112221221112222222121112221222121212221111122212112222111221111111111111111111111111111111", "positions_angstrom": [[9.763, 10.163, 15.219], [8.084, 5.656, 6.524], [2.458, 1.23, 7.72], [1.187, 1.485, 11.854], [4.367, 6.115, 9.797], [4.621, 7.228, 5.429], [2.381, 3.187, 9.749], [8.967, 0.831, 7.108], [5.898, 8.046, 10.367], [8.502, 6.359, 10.634], [3.351, 3.166, 11.03], [7.81, 8.662, 6.725], [7.625, 8.585, 8.358], [3.134, 4.658, 11.706], [2.667, 6.246, 11.903], [6.585, 9.175, 9.479], [8.011, 5.58, 8.152], [2.859, 3.557, 5.691], [8.404, 7.239, 6.197], [10.066, 9.937, 13.588], [5.014, 1.647, 7.166], [9.672, 9.763, 10.698], [0.759, 0.402, 13.028], [6.356, 9.006, 6.093], [0.539, 3.223, 7.888], [4.599, 8.04, 7.892], [9.228, 3.188, 11.182], [9.446, 4.081, 9.837], [0.821, 8.697, 17.176], [5.016, 5.669, 5.843], [3.93, 6.607, 8.318], [7.152, 10.123, 10.66], [1.249, 7.35, 9.193], [4.776, 2.298, 10.634], [9.648, 1.973, 6.159], [4.716, 5.544, 7.421], [0.132, 2.721, 11.878], [10.43, 6.488, 8.876], [6.643, 5.344, 5.759], [5.637, 10.237, 8.682], [2.336, 6.854, 8.076], [2.965, 3.714, 7.302], [6.07, 1.26, 8.313], [8.524, 1.746, 10.926], [5.202, 6.78, 11.031], [10.417, 3.417, 6.37], [4.815, 8.59, 6.363], [1.872, 8.56, 20.958], [9.85, 0.458, 8.402], [1.183, 0.765, 10.381], [6.706, 3.961, 16.032], [2.682, 2.091, 12.082], [1.788, 6.91, 10.675], [3.967, 4.629, 5.096], [7.546, 1.38, 7.666], [0.984, 8.976, 8.968], [7.873, 5.7, 11.979], [3.644, 0.997, 6.578], [3.87, 9.921, 6.148], [9.304, 4.615, 6.139], [8.242, 4.11, 12.108], [1.226, 3.705, 5.387], [9.13, 5.613, 9.34], [8.478, 0.177, 11.317], [8.76, 9.914, 6.32], [3.258, 1.998, 5.331], [0.211, 10.249, 9.559], [6.27, 5.851, 11.816], [5.787, 2.481, 9.525], [10.427, 8.367, 13.478], [6.424, 6.909, 17.914], [2.073, 2.758, 8.254], [4.114, 4.76, 17.349], [3.242, 8.999, 24.082], [6.805, 1.322, 21.722], [8.224, 10.299, 21.64], [1.489, 7.884, 24.368], [1.629, 7.501, 22.217], [2.933, 9.786, 21.153], [7.572, 1.401, 16.817], [4.194, 1.971, 16.858], [8.542, 8.447, 17.174], [6.74, 4.017, 20.445], [4.032, 7.11, 12.095], [2.996, 6.217, 18.508], [10.351, 4.752, 17.309], [5.137, 2.445, 22.21], [10.24, 10.472, 25.471], [8.489, 4.069, 25.897], [4.988, 4.068, 25.904], [8.773, 5.817, 17.629], [8.491, 1.263, 25.846], [1.492, 9.323, 25.895], [6.638, 6.884, 20.455], [4.686, 5.013, 21.812], [10.365, 2.317, 21.183], [10.239, 8.999, 24.081], [8.488, 9.321, 25.897], [4.989, 6.512, 25.847], [3.241, 5.219, 25.473], [10.237, 1.222, 23.886], [3.242, 10.468, 25.473], [1.487, 6.513, 25.84], [8.377, 7.738, 22.32], [1.486, 1.264, 25.843], [9.901, 0.435, 20.534], [10.056, 6.793, 21.579], [1.849, 6.581, 13.284], [6.74, 10.47, 25.473], [3.242, 3.749, 24.082], [8.488, 2.633, 24.371], [8.187, 2.645, 22.314], [6.736, 3.75, 24.083], [3.241, 1.222, 23.891], [4.99, 9.32, 25.9], [2.672, 5.283, 22.046], [6.734, 6.473, 23.891], [4.998, 7.996, 22.248], [6.737, 9.001, 24.081], [0.833, 5.337, 21.062], [10.239, 6.471, 23.887], [8.488, 7.884, 24.371], [6.738, 5.218, 25.475], [4.764, 3.279, 20.5], [3.234, 10.207, 18.542], [1.465, 3.0, 20.12], [1.378, 5.965, 17.571], [8.811, 3.559, 20.628], [1.492, 4.071, 25.897], [3.241, 6.472, 23.889], [4.993, 1.263, 25.849], [10.451, 5.794, 15.134], [8.491, 6.51, 25.841], [7.075, 0.505, 18.588], [6.635, 5.61, 21.867], [10.241, 3.747, 24.082], [4.99, 7.882, 24.372], [1.491, 2.633, 24.369], [10.241, 5.219, 25.47], [2.828, 3.611, 15.096], [6.858, 8.707, 21.386], [3.116, 4.698, 19.901], [4.989, 2.632, 24.374], [6.738, 1.224, 23.889], [7.977, 7.353, 18.374], [3.297, 9.882, 15.745], [7.838, 2.766, 15.713], [3.289, 2.033, 19.926], [4.297, 9.396, 21.908], [1.214, 0.899, 19.763], [10.452, 6.453, 13.546], [5.532, 10.25, 21.641], [0.033, 5.277, 12.342], [3.927, 7.736, 17.399], [2.735, 0.546, 19.94], [0.32, 9.032, 20.815], [8.658, 10.391, 12.916], [1.76, 3.285, 17.672], [8.686, 5.247, 21.708], [2.476, 7.579, 19.825], [3.243, 3.36, 16.7], [8.523, 6.504, 13.251], [10.174, 3.822, 19.059], [4.02, 9.483, 17.198], [5.841, 1.567, 19.687], [2.133, 3.385, 22.004], [7.672, 2.249, 14.136], [7.182, 9.161, 19.371], [9.489, 3.35, 16.029], [8.284, 1.632, 19.846], [9.43, 10.484, 18.419], [0.99, 0.825, 16.877], [5.675, 10.019, 17.232], [10.392, 10.067, 16.938], [9.209, 7.209, 19.734]]}, "structure_after_r2SCAN": {"cell_angstrom": [10.5, 10.5, 31.0], "elements": "O Si O Si O O O Si O O Si Si O O Si Si O Si O Si O O O O O O Si O O Si Si O Si O O O O O O O O O Si O Si Si Si Si O O O O O O O O Si Si O O O O Si Si O O Si O O O O Si O O Hf O Hf O O O O O O O Hf Hf O Hf O O O O O O O O O O O Hf O Hf O O O Hf Hf O Hf O Hf O O O O Hf O O O O O Hf Hf Hf O Hf O Hf O O O O O Hf Hf O Hf Hf Hf O Hf O Hf O Tc O Tc O Be O Tc O O O Be O O O O O Tc O O Tc O O O O O O O O O Tc O", "tags": "1001101011100111000101100011100111001000000110010111100010001011001111101211211111111112221221112222222121112221222121212221111122212112222111221111111111111111111111111111111", "positions_angstrom": [[10.048, 9.996, 15.112], [8.084, 5.656, 6.524], [2.458, 1.23, 7.72], [1.226, 1.539, 11.779], [4.394, 6.13, 9.788], [4.621, 7.228, 5.429], [2.408, 3.246, 9.722], [8.967, 0.831, 7.108], [5.936, 8.061, 10.367], [8.506, 6.385, 10.63], [3.382, 3.209, 10.999], [7.81, 8.662, 6.725], [7.625, 8.585, 8.358], [3.187, 4.697, 11.685], [2.702, 6.279, 11.89], [6.603, 9.196, 9.481], [8.011, 5.58, 8.152], [2.859, 3.557, 5.691], [8.404, 7.239, 6.197], [10.131, 9.988, 13.506], [5.014, 1.647, 7.166], [9.694, 9.815, 10.689], [0.8, 0.455, 12.914], [6.356, 9.006, 6.093], [0.539, 3.223, 7.888], [4.599, 8.04, 7.892], [9.247, 3.227, 11.177], [9.446, 4.107, 9.822], [1.113, 9.387, 17.506], [5.016, 5.669, 5.843], [3.93, 6.607, 8.318], [7.18, 10.159, 10.637], [1.248, 7.355, 9.19], [4.785, 2.306, 10.583], [9.648, 1.973, 6.159], [4.716, 5.544, 7.421], [0.189, 2.79, 11.795], [10.43, 6.488, 8.876], [6.643, 5.344, 5.759], [5.637, 10.237, 8.682], [2.336, 6.854, 8.076], [2.965, 3.714, 7.302], [6.07, 1.26, 8.313], [8.54, 1.787, 10.93], [5.227, 6.8, 11.02], [10.417, 3.417, 6.37], [4.815, 8.59, 6.363], [2.297, 9.347, 20.883], [9.85, 0.458, 8.402], [1.211, 0.826, 10.296], [7.32, 4.28, 15.288], [2.722, 2.122, 12.027], [1.798, 6.916, 10.666], [3.967, 4.629, 5.096], [7.546, 1.38, 7.666], [0.984, 8.976, 8.968], [7.885, 5.742, 11.989], [3.644, 0.997, 6.578], [3.87, 9.921, 6.148], [9.304, 4.615, 6.139], [8.256, 4.154, 12.096], [1.226, 3.705, 5.387], [9.126, 5.632, 9.341], [8.497, 0.216, 11.315], [8.76, 9.914, 6.32], [3.258, 1.998, 5.331], [0.231, 10.269, 9.546], [6.28, 5.872, 11.817], [5.821, 2.486, 9.522], [10.47, 8.432, 13.076], [6.546, 7.682, 17.959], [2.073, 2.758, 8.254], [4.295, 5.728, 16.942], [3.632, 9.758, 24.022], [7.189, 2.129, 21.659], [8.579, 11.074, 21.502], [1.879, 8.644, 24.307], [2.048, 8.306, 22.153], [3.326, 10.595, 21.089], [7.975, 1.983, 16.684], [4.784, 2.952, 16.89], [8.828, 9.15, 17.149], [7.134, 4.763, 20.419], [4.055, 7.163, 12.062], [3.322, 7.027, 18.358], [10.514, 5.637, 17.306], [5.532, 3.271, 22.161], [10.63, 11.231, 25.41], [8.879, 4.828, 25.836], [5.378, 4.828, 25.843], [8.899, 6.5, 17.8], [8.881, 2.022, 25.785], [1.882, 10.082, 25.834], [7.038, 7.634, 20.41], [5.076, 5.841, 21.679], [10.797, 3.119, 21.122], [10.629, 9.758, 24.021], [8.878, 10.08, 25.836], [5.379, 7.271, 25.786], [3.631, 5.978, 25.412], [10.627, 1.981, 23.825], [3.632, 11.227, 25.413], [1.877, 7.272, 25.779], [8.749, 8.514, 22.27], [1.876, 2.024, 25.782], [10.307, 1.214, 20.431], [10.429, 7.619, 21.472], [1.894, 6.611, 13.269], [7.13, 11.229, 25.412], [3.632, 4.508, 24.021], [8.878, 3.392, 24.31], [8.6, 3.428, 22.255], [7.126, 4.509, 24.022], [3.631, 1.981, 23.83], [5.38, 10.079, 25.839], [3.083, 6.196, 21.864], [7.124, 7.232, 23.83], [5.348, 8.78, 22.179], [7.127, 9.76, 24.02], [1.239, 6.212, 20.889], [10.629, 7.23, 23.826], [8.878, 8.644, 24.31], [7.128, 5.977, 25.414], [5.126, 4.06, 20.443], [3.612, 11.04, 18.472], [1.854, 3.79, 20.009], [1.61, 6.736, 17.631], [9.23, 4.322, 20.553], [1.882, 4.83, 25.836], [3.631, 7.231, 23.828], [5.383, 2.022, 25.788], [10.512, 6.34, 15.204], [8.881, 7.269, 25.78], [7.486, 1.248, 18.569], [7.053, 6.339, 21.815], [10.631, 4.506, 24.021], [5.38, 8.641, 24.311], [1.881, 3.392, 24.308], [10.631, 5.978, 25.409], [3.274, 4.105, 14.884], [7.208, 9.497, 21.382], [3.549, 5.497, 19.677], [5.379, 3.391, 24.313], [7.128, 1.983, 23.828], [8.073, 8.134, 18.506], [3.63, 10.933, 15.691], [8.52, 3.167, 15.504], [3.681, 2.812, 19.856], [4.668, 10.204, 21.872], [1.589, 1.685, 19.635], [10.474, 6.621, 13.478], [5.913, 11.06, 21.692], [0.02, 5.289, 12.439], [4.116, 8.625, 17.155], [3.106, 1.349, 19.868], [0.743, 9.799, 20.72], [8.679, 10.432, 12.902], [2.198, 3.935, 17.448], [9.104, 6.042, 21.596], [2.974, 8.353, 19.793], [3.65, 4.147, 16.508], [8.522, 6.56, 13.257], [10.607, 4.554, 18.98], [4.342, 10.358, 17.089], [6.237, 2.319, 19.659], [2.61, 4.294, 21.838], [8.838, 2.411, 14.081], [7.293, 9.919, 19.35], [9.935, 3.969, 16.117], [8.666, 2.467, 19.774], [9.613, 11.103, 18.561], [0.579, 1.341, 16.555], [6.014, 10.795, 17.132], [10.361, 10.334, 16.965], [9.484, 8.124, 19.711]]}, "run_times": ["melt and quench of 2 cells with the learned potential PET-MAD, 64 runs (175 atoms): 2,237 to 7,540 s each on 4 vCPUs (AMD EPYC, Intel Xeon).", "r²SCAN relaxation, 126 runs (175 atoms): 213 to 1,659 s each on 16 vCPUs (AMD EPYC, Intel Xeon).", "HSE06 single point, 3 runs (175 atoms): 982 to 1,616 s each on 16 vCPUs (AMD EPYC, Intel Xeon)."]}